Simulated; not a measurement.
{"formula": "ScFe2Al4", "space_group": "I4/mmm", "property": "electric field gradients and quadrupole couplings", "method": {"name": "r²SCAN", "program": "dft", "known_error": "In our tests on 74 crystals, none a known magnet or with a U, 83 quadrupole couplings lay typically 10% from the measured ones, but small ones can be far off, and in four salts with nearly degenerate d orbitals Fe's Mössbauer splittings were mostly 1.6 to 3 times too large."}, "notes": ["The gradients are for atoms at rest. Vzz is the tensor's principal value of largest size. A coupling is the size of eQVzz/h, for the isotope's tabulated quadrupole moment Q (Stone, IAEA, INDC(NDS)-0833, 2021).", "The remaining notes are on the crystal's structure and ground state.", "r²SCAN puts the magnetic metals Cr, Fe and Co too low in energy beside many of their compounds, so one that has been made can seem unstable, most of all where that element is among its competing phases.", "r²SCAN can give a metal moments that are too large, or that the real one lacks, and can choose the wrong order."], "caution": "Some of these results are doubtful; see the notes after them.", "values": {"sites": {"Sc": {"Vzz_1e21_V_per_m2": 1.34, "asymmetry": 0.14, "isotope": "45Sc", "quadrupole_coupling_size_MHz": 7.12, "highest_NQR_line_MHz": 1.52}, "Fe": {"Vzz_1e21_V_per_m2": -5.1, "asymmetry": 0.41}, "Al": {"Vzz_1e21_V_per_m2": -1.58, "asymmetry": 0.5, "Vzz_axis": "at right angles to c", "isotope": "27Al", "quadrupole_coupling_size_MHz": 5.61, "highest_NQR_line_MHz": 1.61}}}, "structure": {"cell": {"a": 6.446, "c": 5.011}, "sites": [["Sc", "2a", 0, 0, 0], ["Fe", "4d", 0, 0.5, 0.25], ["Al", "8h", 0.3002, 0.3002, 0]], "relaxed_in": "r²SCAN", "starting_structure": "a calculated one from the Alexandria database"}, "ground_state": {"method": "r²SCAN", "program": "dft", "energy_above_hull_meV_per_atom": 88, "magnetic_order": "ferrimagnetic", "kind_of_order_is_decided_in_this_method": false}, "notes_on_the_results": {"notes": ["By Löwdin's projections, Al's p orbital along the axis of Vzz holds 0.90 electrons, and the two across it 0.79 each on average. These counts move charge from anions to cations, so they compare only between sites with like neighbours, and to about 0.03 electron. In our tests an imbalance of under 0.2 electron followed the gradient poorly.", "At Sc and Fe, a coarser mesh of k-points may change the gradient by up to a quarter, or by 0.04 × 10²¹ V/m² where it is small.", "The gradients are those of the magnetic state, whose order, uneven filling of the orbitals or slight distortion can give a site a gradient or an asymmetry that the structure's symmetry forbids. Where it makes a site's atoms differ, the largest is given. Vzz runs from −1.58 to −1.41 at Al and from −5.10 to −3.70 at Fe. An NQR line leaves out the hyperfine field of that order, which would split it.", "The remaining notes are on the crystal's structure and ground state.", "The magnetic order is undecided, since the lowest states are too close to rank with confidence.", "In its magnetic order, a distortion shifts atoms by up to 0.03 Å, which is averaged out in the structure that is given."]}, "run_times": {"this_property": ["r²SCAN single point with electric field gradients, 2 runs (14 atoms, spin-polarised): 22 s (500 k-points) and 98 s (960 k-points) on 16 vCPUs.", "r²SCAN single point (14 atoms, 432 k-points, spin-polarised): 64 s on 16 vCPUs (Intel Xeon).", "Together these used 49 vCPU-minutes."]}}